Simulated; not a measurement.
{"formula": "Ni21Ge2B6", "space_group": "Fm-3m", "property": "relaxed structure and formation energy", "method": {"name": "r²SCAN", "program": "dft", "known_error": "On magnetic metals in our tests, it missed measured formation enthalpies by 0.08 eV per atom and volumes by 2% on average. Its competing phases and elements may have used any of our builds. Put on one zero, their energies agreed within 0.13 meV per atom in nine of ten, but about one magnetic run in fifty ended in another state."}, "notes": ["A learned potential took the relaxation's first steps, and DFT finished it. No distortion of lower symmetry was looked for, except any that an order of spins or orbitals brings, so the crystal may be unstable against one.", "The hull is built from a list of measured and predicted phases of these elements, in the same method. Most of those were relaxed by a learned potential and then loosely by DFT, which in a few left the potential's cell as it was.", "In our tests the cohesive energies of 22 transition metals missed by 0.4 eV per atom on average, and a compound carries its elements' errors in proportion.", "The states at the Fermi level are averaged over about 0.1 eV.", "A label such as Ni1 counts that element's sites, in the structure's order.", "The formation energy is relative to ferromagnetic fcc Ni, diamond Ge and α-rhombohedral B.", "Our list of phases has no other structure of this formula, so none was compared.", "The relaxed crystal is itself among the listed phases, one from the Materials Project.", "r²SCAN can give a metal moments that are too large, or that the real one lacks, and can choose the wrong order."], "structure": {"cell": {"a": 10.373}, "sites": [["Ni", "4a", 0, 0, 0], ["Ni", "32f", 0.3809, 0.3809, 0.3809], ["Ni", "48h", 0, 0.1683, 0.1683], ["Ge", "8c", 0.25, 0.25, 0.25], ["B", "24e", 0.2736, 0, 0]], "relaxed_in": "r²SCAN", "before_relaxation": {"source": "a calculated one from the Materials Project", "space_group": "Fm-3m", "cell": {"a": 10.374}, "sites": [["Ni", "4a", 0, 0, 0], ["Ni", "32f", 0.3808, 0.3808, 0.3808], ["Ni", "48h", 0, 0.1684, 0.1684], ["Ge", "8c", 0.25, 0.25, 0.25], ["B", "24e", 0.2736, 0, 0]]}}, "values": {"formation_energy_eV_per_atom": -0.261, "energy_above_hull_meV_per_atom": 0, "cohesive_energy_eV_per_atom": 5.18, "band_gap_eV": 0.0, "states_at_fermi_level_per_eV_per_atom": 0.56, "unenhanced_sommerfeld_coefficient_mJ_per_K2_per_mol_of_atoms": 1.32, "density_g_per_cm3": 8.59, "volume_Å3_per_atom": 9.62, "magnetic_order": "ferromagnetic", "kind_of_order_is_decided_in_this_method": true, "net_moment_μB_per_formula_unit": 1.32, "dimensions_of_bonding": 3, "is_polar": false, "nearest_neighbours_Å": {"Ni–B": 2.06, "Ni–Ge": 2.35, "Ni–Ni": 2.4}, "neighbours": {"Ni1": "12 Ni at 2.47 Å", "Ni2": "3 B at 2.07 Å, 1 Ge at 2.35 Å and 9 Ni (3 at 2.47 and 6 at 2.58 Å)", "Ni3": "2 B at 2.06 Å (154° apart), 10 Ni (1 at 2.40, 5 at 2.47 and 4 at 2.58 Å) and 2 Ge at 2.86 Å", "Ge": "16 Ni (4 at 2.35 and 12 at 2.86 Å)", "B": "8 Ni (4 at 2.06 and 4 at 2.07 Å) [BNi₈ square antiprism]"}, "lowest_mixture_of_other_formulas": [{"formula": "Ni3B", "space_group": "Pnma", "share_of_atoms": 0.414, "formation_energy_eV_per_atom": -0.241, "structure_is_from": "the Materials Project"}, {"formula": "Ni2B", "space_group": "I4/mcm", "share_of_atoms": 0.31, "formation_energy_eV_per_atom": -0.288, "structure_is_from": "the Materials Project"}, {"formula": "Ni3Ge", "space_group": "Pm-3m", "share_of_atoms": 0.276, "formation_energy_eV_per_atom": -0.244, "structure_is_from": "the Materials Project"}], "energy_above_that_mixture_meV_per_atom": -5}, "run_times": {"relaxation_and_ground_state": ["The learned potential PET-OMat, first guess at the structure, which DFT may not use (29 atoms): 12 s on 4 vCPUs (AMD EPYC).", "r²SCAN single point, 4 runs (29 atoms): from 14 s (5×5×5 k-mesh, light settings) to 31 s (128 k-points, spin-polarised, light settings) on 4 vCPUs (Intel Xeon), summing to 1.7 min.", "r²SCAN single point, 8 runs (spin-polarised): from 13 s (29 atoms, 256 k-points, light settings) to 2.5 min (116 atoms, 128 k-points) on 16 vCPUs, summing to 9.7 min.", "r²SCAN relaxation (29 atoms, 5×5×5 k-mesh, spin-polarised, 5 steps): 10 s on 16 vCPUs (AMD EPYC).", "r²SCAN single point with band energies (29 atoms, 8×8×8 k-mesh, bands at 47 k-points, spin-polarised): 38 s on 16 vCPUs (Intel Xeon).", "Together these used 2.9 vCPU-hours."]}}